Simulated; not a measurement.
{"formula": "Pd3BiSb2", "space_group": "Cmcm", "property": "optical response and colour of a metal", "method": {"name": "r²SCAN", "program": "dft", "known_error": "In our tests on 21 metals, its reflectance near 633 nm missed the measured one by 4 percentage points in the median, but by 19 to 28 in copper, TiN and AuAl₂, and in an earlier test by 38 in VN."}, "notes": ["The spectrum is that of independent particles, without local fields or spin–orbit coupling. The free electrons' damping isn't calculated, but taken as 0.1 eV. The transitions between bands are smeared by 0.1 eV, and their lifetimes, which would smooth peaks and dips, are left out.", "A reflectance is a flat surface's at normal incidence, and the colour is that of its mirror reflection in daylight. They and ε are means over polarisations. The film is free-standing and has that mean ε, and the sunlight is AM1.5G. The sphere is far smaller than the wavelength, and a value for a range is a mean over photon energy.", "The lowest plasmon is taken as the first energy at which ε₁ rises through zero with an ε₂ under 2, or under 5 if that zero is sharp. The strongest peak of energy loss can lie far higher. Over 8 eV ε₁ often grazes zero, so the plasmon can be many eV wide, and another zero could have counted. Its energy hasn't been tested against measurement."], "values": {"unscreened_plasma_energy_of_free_electrons_eV": 5.8, "least_unscreened_plasma_energy_over_polarisations_eV": 5.62, "polarisation_of_plasmon_and_onset": "none, as they are those of the mean ε", "lowest_plasmon_eV": 14.51, "interband_onset_eV": null, "reflectance_percent": {"450 nm": 58, "550 nm": 69, "633 nm": 75, "650 nm": 77}, "permittivity_at_633_nm": {"ε1": -16, "ε2": 13}, "interband_ε2": {"0.5 eV": 87, "0.75 eV": 63, "1 eV": 45, "1.25 eV": 35, "1.5 eV": 27, "2 eV": 12, "3 eV": 8.3, "5 eV": 5.9}, "plasmonic_quality_−ε1/ε2_at_633_nm": 1.2, "colour_CIELAB": {"L*": 87, "a*": 0, "b*": 9, "C*": 9}, "sunlight_absorbed_by_an_opaque_piece_percent": 26, "daylight_through_a_10_nm_film_percent": 30, "width_of_hyperbolic_range_eV": 0.0, "absorption_of_a_small_sphere_in_water_um2_per_um3": {"400 to 700 nm": 22, "700 to 1350 nm": 2.9}, "mean_interband_ε2_from_800_to_2500_nm": 49}, "structure": {"cell": {"a": 12.437, "b": 7.222, "c": 5.683}, "sites": [["Pd", "4a", 0, 0, 0], ["Pd", "8e", 0.3212, 0, 0], ["Bi", "4c", 0, 0.3405, 0.25], ["Sb", "8g", 0.1625, 0.8272, 0.25]], "relaxed_in": "r²SCAN", "starting_structure": "a guess, made by putting other elements into another crystal's structure, and relaxing or resizing it with learned potentials"}, "ground_state": {"method": "r²SCAN", "program": "dft", "energy_above_hull_meV_per_atom": 1, "magnetic_order": "none"}, "notes_on_the_results": {"notes": ["The free electrons' plasma energy is 5.80 eV (5.6 along a, 5.8 along b and 6.0 along c). With the transitions between bands, the lowest plasmon lies at 14.51 eV, where the mean ε₁ rises through zero and ε₂, with the free electrons' part, is 1.2.", "The mean ε₂ of the transitions between bands is already over 1 at 0.3 eV, the lowest energy that is looked at, so no onset is given. A clear window, in which it stays under 1 just above the plasmon, is looked for only where the plasmon lies under 5 eV.", "At 633 nm, depending on the polarisation, it reflects 78% along a, 78% along b and 70% along c, a contrast of 8 points.", "The absorption of a small sphere of it in water has no strong, clear peak between 0.5 and 5 eV, but rises to 78 μm² per μm³ by 5 eV. The sphere's plasmon needs ε₁ near −3.5 and a small ε₂."]}, "run_times": {"this_property": ["r²SCAN single point with independent-particle optics (12 atoms, 252 k-points, 63-point k-mesh for the optics, 204 bands, k·p interpolation between the k-points): 2.9 min on 4 vCPUs (AMD EPYC)."]}}